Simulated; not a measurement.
{"formula": "FeIr2Al4", "space_group": "R-3m", "property": "relaxed structure and formation energy", "method": {"name": "r²SCAN", "program": "our DFT code", "known_error": "On magnetic metals in our tests, it missed measured formation enthalpies by 0.08 eV per atom and volumes by 2% on average. Its competing phases and elements may have used any of our builds. Put on one zero, their energies agreed within 0.13 meV per atom in nine of ten, but about one magnetic run in fifty ended in another state."}, "notes": ["A learned potential took the relaxation's first steps, and DFT finished it. No distortion of lower symmetry was looked for, except any that an order of spins or orbitals brings, so the crystal may be unstable against one.", "The values with spin–orbit coupling rest on a further run, with no atom moved and the spins started along c. All the others leave it out. In our tests on six compounds, our DFT code and VASP differed by 0.01 eV per atom on average in the coupling's effect on the formation energy.", "The hull is built from a list of measured and predicted phases of these elements, in the same method. Most of those were relaxed by a learned potential and then loosely by DFT, which in a few left the potential's cell as it was.", "In our tests the cohesive energies of 22 transition metals missed by 0.4 eV per atom on average, and a compound carries its elements' errors in proportion.", "The states at the Fermi level are averaged over about 0.1 eV.", "A label such as Al1 counts that element's sites, in the structure's order.", "The formation energy is relative to ferromagnetic bcc Fe, fcc Ir and fcc Al.", "Our list of phases has no other structure of this formula, so none was compared.", "r²SCAN puts the magnetic metals Cr, Fe and Co too low in energy beside many of their compounds, so one that has been made can seem unstable, most of all where that element is among its competing phases. In our tests, the formation energies of CoSb, Co₂P, Zr₂Co, HfCo₂, FeGe, FeSi and Cr₃Si lay about 0.1 to 0.2 eV per atom above measured ones, but those of Pt's alloys with Cr or Fe (CrPt₃, FePt, FePt₃ and Fe₃Pt) lay about as far below.", "r²SCAN can give a metal moments that are too large, or that the real one lacks, and can choose the wrong order."], "structure": {"cell": {"a": 4.229, "c": 19.833}, "sites": [["Fe", "3a", 0, 0, 0], ["Ir", "6c", 0, 0, 0.2565], ["Al", "6c", 0, 0, 0.1298], ["Al", "6c", 0, 0, 0.3878]], "relaxed_in": "r²SCAN", "before_relaxation": {"source": "a calculated one from the Alexandria database", "space_group": "R-3m", "cell": {"a": 4.237, "c": 20.054}, "sites": [["Fe", "3a", 0, 0, 0], ["Ir", "6c", 0, 0, 0.2553], ["Al", "6c", 0, 0, 0.1294], ["Al", "6c", 0, 0, 0.3851]]}}, "values": {"formation_energy_eV_per_atom": -0.744, "energy_above_hull_meV_per_atom": 23, "cohesive_energy_eV_per_atom": 5.5, "band_gap_eV": 0.0, "states_at_fermi_level_per_eV_per_atom": 0.35, "unenhanced_sommerfeld_coefficient_mJ_per_K2_per_mol_of_atoms": 0.82, "density_g_per_cm3": 8.89, "volume_Å3_per_atom": 14.63, "magnetic_order": "ferromagnetic", "kind_of_order_is_decided_in_this_method": true, "net_moment_μB_per_formula_unit": 2.36, "formation_energy_with_spin_orbit_eV_per_atom": -0.733, "band_gap_with_spin_orbit_eV": 0.0, "states_at_fermi_level_with_spin_orbit_per_eV_per_atom": 0.37, "dimensions_of_bonding": 3, "is_polar": false, "nearest_neighbours_Å": {"Ir–Al": 2.48, "Fe–Al": 2.57}, "neighbours": {"Fe": "8 Al (2 at 2.57 and 6 at 2.67 Å) and 6 Ir at 2.88 Å", "Ir": "8 Al at 2.48 to 2.66 Å and 3 Fe at 2.88 Å", "Al1": "4 Ir (1 at 2.51 and 3 at 2.66 Å), 1 Fe at 2.57 Å and 6 Al (3 at 2.85 and 3 at 2.86 Å)", "Al2": "4 Ir (3 at 2.48 and 1 at 2.60 Å), 3 Fe at 2.67 Å and 3 Al at 2.86 Å"}, "shortest_distances_of_other_pairs_Å": {"Ir–Ir": 3.91}, "lowest_mixture_of_other_formulas": [{"formula": "IrAl2", "space_group": "Cmcm", "share_of_atoms": 0.619, "formation_energy_eV_per_atom": -0.881, "structure_is_by_analogy": true}, {"formula": "Fe2Al", "space_group": "P-3m1", "share_of_atoms": 0.191, "formation_energy_eV_per_atom": -0.227, "structure_is_from": "Alexandria"}, {"formula": "FeIr5Al6", "space_group": "Cmmm", "share_of_atoms": 0.191, "formation_energy_eV_per_atom": -0.933, "structure_is_from": "Alexandria"}], "energy_above_that_mixture_meV_per_atom": 23}, "run_times": {"relaxation_and_ground_state": ["The learned potential PET-OMat, first guess at the structure, which DFT may not use (7 atoms): 7 s on 4 vCPUs (Intel Xeon).", "Our DFT code, r²SCAN single point, 5 runs (7 atoms): from 7 s (108 k-points, spin-polarised) to 14 s (864 k-points, spin-polarised) on 4 vCPUs (AMD EPYC), summing to 49 s.", "Our DFT code, r²SCAN single point, 9 runs (spin-polarised): from 6 s (7 atoms, 1,600 k-points, light settings) to 76 s (28 atoms, 400 k-points, light settings) on 16 vCPUs (AMD EPYC), summing to 3.5 min.", "Our DFT code, r²SCAN relaxation, 2 runs (spin-polarised): 8 s (7 atoms, 392 k-points, 5 steps) and 32 s (14 atoms, 200 k-points, 10 steps) on 16 vCPUs (AMD EPYC).", "Our DFT code, r²SCAN single point with band energies (7 atoms, 864 k-points, bands at 213 k-points, spin-polarised): 11 s on 16 vCPUs (AMD EPYC).", "Our DFT code, r²SCAN single point with density of states (7 atoms, 196 k-points, 1,568-point k-mesh for the density of states, spin-polarised): 8 s on 16 vCPUs (AMD EPYC).", "Our DFT code, r²SCAN+SOC single point with density of states (7 atoms, 196 k-points, 1,568-point k-mesh for the density of states): 20 s on 16 vCPUs (AMD EPYC).", "Together these used 81 vCPU-minutes."]}}